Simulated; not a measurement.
{"series": "on several surfaces: Zr(NEtMe)₄ binds at X–H and loses NEtMe as HNEtMe", "what_changes": "the surface", "about": "These values are gathered from the members' own records, and the series may have further members that aren't given here. A pair of members is compared in the methods that have both. The methods disagree on it if two put it in opposite orders, each by more than any stated margin, and it's otherwise too close to tell if one is within that margin. Signs are counted likewise. A percentage is null where the mean size is within the margin. Agreement between methods doesn't show that they're right.", "quantities": [{"quantity": "the adsorption energy, in eV", "methods_and_checks": [{"for": ["Si(100)-(2×1), with one H on each dimer atom"], "about": "Plane-wave PAW DFT on slabs in VASP 6.6.1, with no zero-point terms. A learned potential proposed the structures, r²SCAN+rVV10 converged them, and any other method is a single point on those. This sort of step hasn't been checked against measurements. Where 17 of our saddles' energies from the gas were set against experiments, mostly for small molecules on silicon and metals, r²SCAN+rVV10 was off by 0.38 eV on average (70% of their mean size), and too low in 16. On the same structures the error was 0.30 eV (55%) in rev-vdW-DF2, 0.28 eV (51%) in RPBE. These checks, and any counts of repeated searches, are from calculations in our DFT code, another code. On our DFT code's structures for 81 cases, VASP's barriers and energies differed from that code's by a mean 0.016 eV in r²SCAN+rVV10 (1.4% of their mean size), by 0.009 eV or less in HSE06-D3(BJ) and RPBE (under 1%), and by 0.031 eV in rev-vdW-DF2 (3%). In the 38 quickest of 64 cases that were repeated whole, r²SCAN+rVV10's values differed by a median 0.013 eV (1%). But three of those searches ended with another path or site, and had values up to fourfold, or 1.5 eV, apart. RPBE has no dispersion term, so can put a state that dispersion binds, as it does a large adsorbed molecule, far too high. The methods' agreement is therefore also counted without it. A value “on a cluster” is a hybrid's on the slab, corrected to the named method on a cluster that is cut from it, and so isn't independent of that hybrid's."}, {"for": ["amorphous InGaZnO₄ with 6.9 OH per nm²"], "about": "Plane-wave PAW DFT on slabs in VASP 6.6.1, with no zero-point terms. A learned potential proposed the structures, r²SCAN+rVV10 converged them, and any other method is a single point on those. This sort of step missed our check against measurements. Against 4 measured apparent activation energies, of silanes with silica's OH and of water with Al–CH₃, with zero-point terms added, r²SCAN+rVV10 was off by 0.27 eV on average (31% of their mean size), and too low in 2. On the same structures the error was 0.26 eV (30%) in HSE06-D3(BJ), 0.28 eV (33%) in rev-vdW-DF2, 0.48 eV (56%) in RPBE. Of 5 differences over 0.3 eV between those cases, r²SCAN+rVV10 had the right sign in 3, and was off by 0.45 eV (55%) on average. One reference was measured in supercritical CO₂, and one is our slope through two measured rates. No barrier of a metal precursor, or on a nitride, was checked. As a rough test of energies, one molecule's ligand exchanges in r²SCAN+rVV10 released this share of a whole cycle's measured heat, which includes the film's condensation: 72% for Al₂O₃. These checks, and any counts of repeated searches, are from calculations in our DFT code, another code. On our DFT code's structures for 81 cases, VASP's barriers and energies differed from that code's by a mean 0.016 eV in r²SCAN+rVV10 (1.4% of their mean size), by 0.009 eV or less in HSE06-D3(BJ) and RPBE (under 1%), and by 0.031 eV in rev-vdW-DF2 (3%). In the 38 quickest of 64 cases that were repeated whole, r²SCAN+rVV10's values differed by a median 0.013 eV (1%). But three of those searches ended with another path or site, and had values up to fourfold, or 1.5 eV, apart. RPBE has no dispersion term, so can put a state that dispersion binds, as it does a large adsorbed molecule, far too high. The methods' agreement is therefore also counted without it."}], "members": [{"member": "Si(100)-(2×1), with one H on each dimer atom", "note": "Its own record lists a doubt.", "r²SCAN+rVV10": -0.83, "HSE06-D3(BJ)": -0.96, "rev-vdW-DF2": -0.83, "RPBE": 0.71, "ωB97M-V on a cluster": -0.94}, {"member": "amorphous InGaZnO₄ with 6.9 OH per nm²", "note": "Its own record lists a doubt. Its largest rise ends at a product far above its lowest. It lies at whichever site of one amorphous patch its own search chose, so a difference from another member can be that of their sites.", "r²SCAN+rVV10": -2.47, "HSE06-D3(BJ)": -2.39, "rev-vdW-DF2": -2.11, "RPBE": 0.55}], "agreement": {"margin": 0.03, "all methods but RPBE and ωB97M-V on a cluster": {"on_each_member's_sign": {"agree": 2, "disagree": 0}, "on_each_pair's_order": {"agree": 1, "disagree": 0}}, "all methods": {"on_each_member's_sign": {"agree": 0, "disagree": 2}, "on_each_pair's_order": {"agree": 1, "disagree": 0}}, "HSE06-D3(BJ) against r²SCAN+rVV10": {"on_each_member's_sign": {"agree": 2, "disagree": 0}, "on_each_pair's_order": {"agree": 1, "disagree": 0}, "mean_difference": -0.025, "mean_absolute_difference_as_percent_of_the_mean_size": 6.4, "mean_absolute_difference_in_changes_between_members_as_percent_of_their_mean_size": 12.8}, "rev-vdW-DF2 against r²SCAN+rVV10": {"on_each_member's_sign": {"agree": 2, "disagree": 0}, "on_each_pair's_order": {"agree": 1, "disagree": 0}, "mean_difference": 0.18, "mean_absolute_difference_as_percent_of_the_mean_size": 10.9, "mean_absolute_difference_in_changes_between_members_as_percent_of_their_mean_size": 22.0}, "RPBE against r²SCAN+rVV10": {"on_each_member's_sign": {"agree": 0, "disagree": 2}, "on_each_pair's_order": {"agree": 1, "disagree": 0}, "mean_difference": 2.28, "mean_absolute_difference_as_percent_of_the_mean_size": 138.2, "mean_absolute_difference_in_changes_between_members_as_percent_of_their_mean_size": 90.2}}}, {"quantity": "the reaction energy, in eV", "methods_and_checks": [{"for": ["Si(100)-(2×1), with one H on each dimer atom"], "about": "Plane-wave PAW DFT on slabs in VASP 6.6.1, with no zero-point terms. A learned potential proposed the structures, r²SCAN+rVV10 converged them, and any other method is a single point on those. This sort of step hasn't been checked against measurements. Where 17 of our saddles' energies from the gas were set against experiments, mostly for small molecules on silicon and metals, r²SCAN+rVV10 was off by 0.38 eV on average (70% of their mean size), and too low in 16. On the same structures the error was 0.30 eV (55%) in rev-vdW-DF2, 0.28 eV (51%) in RPBE. These checks, and any counts of repeated searches, are from calculations in our DFT code, another code. On our DFT code's structures for 81 cases, VASP's barriers and energies differed from that code's by a mean 0.016 eV in r²SCAN+rVV10 (1.4% of their mean size), by 0.009 eV or less in HSE06-D3(BJ) and RPBE (under 1%), and by 0.031 eV in rev-vdW-DF2 (3%). In the 38 quickest of 64 cases that were repeated whole, r²SCAN+rVV10's values differed by a median 0.013 eV (1%). But three of those searches ended with another path or site, and had values up to fourfold, or 1.5 eV, apart. RPBE has no dispersion term, so can put a state that dispersion binds, as it does a large adsorbed molecule, far too high. The methods' agreement is therefore also counted without it. A value “on a cluster” is a hybrid's on the slab, corrected to the named method on a cluster that is cut from it, and so isn't independent of that hybrid's."}, {"for": ["amorphous InGaZnO₄ with 6.9 OH per nm²"], "about": "Plane-wave PAW DFT on slabs in VASP 6.6.1, with no zero-point terms. A learned potential proposed the structures, r²SCAN+rVV10 converged them, and any other method is a single point on those. This sort of step missed our check against measurements. Against 4 measured apparent activation energies, of silanes with silica's OH and of water with Al–CH₃, with zero-point terms added, r²SCAN+rVV10 was off by 0.27 eV on average (31% of their mean size), and too low in 2. On the same structures the error was 0.26 eV (30%) in HSE06-D3(BJ), 0.28 eV (33%) in rev-vdW-DF2, 0.48 eV (56%) in RPBE. Of 5 differences over 0.3 eV between those cases, r²SCAN+rVV10 had the right sign in 3, and was off by 0.45 eV (55%) on average. One reference was measured in supercritical CO₂, and one is our slope through two measured rates. No barrier of a metal precursor, or on a nitride, was checked. As a rough test of energies, one molecule's ligand exchanges in r²SCAN+rVV10 released this share of a whole cycle's measured heat, which includes the film's condensation: 72% for Al₂O₃. These checks, and any counts of repeated searches, are from calculations in our DFT code, another code. On our DFT code's structures for 81 cases, VASP's barriers and energies differed from that code's by a mean 0.016 eV in r²SCAN+rVV10 (1.4% of their mean size), by 0.009 eV or less in HSE06-D3(BJ) and RPBE (under 1%), and by 0.031 eV in rev-vdW-DF2 (3%). In the 38 quickest of 64 cases that were repeated whole, r²SCAN+rVV10's values differed by a median 0.013 eV (1%). But three of those searches ended with another path or site, and had values up to fourfold, or 1.5 eV, apart. RPBE has no dispersion term, so can put a state that dispersion binds, as it does a large adsorbed molecule, far too high. The methods' agreement is therefore also counted without it."}], "members": [{"member": "Si(100)-(2×1), with one H on each dimer atom", "note": "Its own record lists a doubt.", "r²SCAN+rVV10": -0.35, "HSE06-D3(BJ)": -0.66, "rev-vdW-DF2": -0.4, "RPBE": 0.53}, {"member": "amorphous InGaZnO₄ with 6.9 OH per nm²", "note": "Its own record lists a doubt. Its largest rise ends at a product far above its lowest. It lies at whichever site of one amorphous patch its own search chose, so a difference from another member can be that of their sites.", "r²SCAN+rVV10": -2.97, "HSE06-D3(BJ)": -2.98, "rev-vdW-DF2": -2.68, "RPBE": -1.13}], "agreement": {"margin": 0.03, "all methods but RPBE": {"on_each_member's_sign": {"agree": 2, "disagree": 0}, "on_each_pair's_order": {"agree": 1, "disagree": 0}}, "all methods": {"on_each_member's_sign": {"agree": 1, "disagree": 1}, "on_each_pair's_order": {"agree": 1, "disagree": 0}}, "HSE06-D3(BJ) against r²SCAN+rVV10": {"on_each_member's_sign": {"agree": 2, "disagree": 0}, "on_each_pair's_order": {"agree": 1, "disagree": 0}, "mean_difference": -0.16, "mean_absolute_difference_as_percent_of_the_mean_size": 9.6, "mean_absolute_difference_in_changes_between_members_as_percent_of_their_mean_size": 11.5}, "rev-vdW-DF2 against r²SCAN+rVV10": {"on_each_member's_sign": {"agree": 2, "disagree": 0}, "on_each_pair's_order": {"agree": 1, "disagree": 0}, "mean_difference": 0.12, "mean_absolute_difference_as_percent_of_the_mean_size": 10.2, "mean_absolute_difference_in_changes_between_members_as_percent_of_their_mean_size": 13.0}, "RPBE against r²SCAN+rVV10": {"on_each_member's_sign": {"agree": 1, "disagree": 1}, "on_each_pair's_order": {"agree": 1, "disagree": 0}, "mean_difference": 1.36, "mean_absolute_difference_as_percent_of_the_mean_size": 81.9, "mean_absolute_difference_in_changes_between_members_as_percent_of_their_mean_size": 36.6}}}]}